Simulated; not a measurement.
{"material": "amorphous SiO₂/largely crystalline HfO₂ with an oxide layer of 75% Y and 25% Ti", "family": "dipole layers between amorphous silica and largely crystalline hafnia", "design": {"dopant": "Ti", "codopant": "Y", "share": 75}, "added_cations_1e14_per_cm2": {"Ti": 1.81, "Y": 5.44}, "method": "Learned potentials made this structure. NEP89 quenched the two films, and PET-MAD relaxed them, and then, with every mass set to 25 u, melted the middle of the stack at 5000 K, held it at 3200 K for 4.5 ps, cooled it to 1400 K in 9 ps and then to 100 K, and relaxed it. r²SCAN at 500 eV (PAW, Γ point, dipole correction) then relaxed it for up to 12 steps, towards 0.12 eV/Å. Atoms tagged 0 stayed where the potentials put them, and those tagged 2 moved as one body. The undoped stacks' and crystalline oxides' values were calculated beforehand in the DFT code, with the same PAW files. A threshold shift is the vacuum step of a blank, which is the same stack with a layer of HfO₂, less this stack's.", "check_against_measurements": "This method missed its check: for six elements, differences between mean shifts were 0.32 V off, where 0.25 was allowed and predicting no change gives 0.44. That supports a large change's direction, and not its size. The other quantities are unchecked. Measured with Ti alone, in other stacks: about +0.25 V for 1 nm of its oxide (Maeng et al., Applied Physics Letters 96, 082905, 2010). Measured with Y alone, in other stacks: −0.14 V for 0.1 nm of its oxide, and −0.22 V for 0.7 nm (Zheng et al., IEEE Transactions on Electron Devices, 2022).", "limits": "There is no silicon channel, gate metal or fixed charge, and the layer was put at the interface by hand. The potentials have no explicit long-range electrostatics. PET-MAD's energies favour large dipoles more than r²SCAN's do, so it probably exaggerates differences between layers. The slab's free faces can set its gap. The melt's height is fixed by an assumed volume for each oxide, which the added thickness mostly repeats.", "note": "This is one small glass. Its step scatters from glass to glass by 0.6 to 1.2 V, depending on the layer, so only the mean of many is a prediction. A state's shares are as the DFT code divides it among the atoms, and another division would give other shares.", "zero_of_the_shifts": "The blank only adds HfO₂ to HfO₂, which should shift nothing, yet its vacuum step lies 0.26 ± 0.05 V from that of the stack with no layer, for an unknown cause. So the zero of these shifts is unsure by about that much, and those from the blank were mostly more negative than the measured ones. This layer's mean shift is negative from the blank and positive from the stack with no layer, so the calculation doesn't show which way it moves a threshold.", "threshold_shift_of_all_cells_V": {"mean": -0.217, "standard_error": 0.07, "cells": 128, "mean_from_the_stack_with_no_layer": 0.047}, "r2SCAN": {"vacuum_step_hafnia_less_silica_eV": -1.678, "slab_gap_eV": 3.429, "highest_filled_state_shares": {"Si": 0.01, "O": 0.93, "Hf": 0.02, "Y": 0.02, "Ti": 0.02}, "lowest_empty_state_shares": {"Si": 0.0, "O": 0.19, "Hf": 0.05, "Y": 0.0, "Ti": 0.76}, "threshold_shift_V": -0.724, "largest_force_left_eV_per_angstrom": 0.077, "dopants": {"Ti": {"effective_coordination_number": 4.43, "oxygen_bond_angstrom": 1.881, "share_of_its_oxygens_on_Si": 0.2, "share_of_its_oxygens_on_Hf": 0.7}, "Y": {"effective_coordination_number": 5.06, "oxygen_bond_angstrom": 2.26, "share_of_its_oxygens_on_Si": 0.68, "share_of_its_oxygens_on_Hf": 0.4}}, "Si_O_Si_bridges": 39, "oxygens_on_one_Si": 18, "O_O_bonds": 0}, "structure_from_the_learned_potentials": {"cell_angstrom": [10.5, 10.5, 29.0], "elements": "Si O O O O O Si Si Si O O Si O O O O Si O Si O O Si Si O O O Si O O Si O O Si Si O Si O Si O O Si Si Si O O O O O Si O O O O O O O O O Si O O O Si O Si O Si O O O Si O Hf Hf Hf O O O O O O O O O O O O Hf Hf Hf O O Hf Hf Hf O Hf Hf O Hf Hf O O O O O Hf O O O Hf Hf O Hf O O O Hf O Hf O O O O O O O O Hf O O O O O O Hf Hf Hf O Hf O O O O O Y O Y Y O O O Y O Y O Ti Ti O O O Y O O O", "tags": "111000101110100101011000000101000111100011001001010100101011011010010101222211222112211111121122212121211122111121112212211112222212212122211122111111111111111111111", "positions_angstrom": [[0.474, 7.295, 12.057], [9.491, 7.356, 12.788], [3.656, 10.275, 9.019], [1.648, 9.165, 5.525], [3.771, 7.743, 5.147], [7.476, 1.032, 5.788], [2.194, 2.728, 11.702], [8.667, 5.42, 8.201], [7.268, 4.894, 14.482], [1.061, 2.164, 17.943], [5.879, 3.329, 11.129], [5.131, 8.196, 5.934], [1.578, 9.67, 14.751], [7.151, 5.95, 8.081], [3.136, 3.356, 7.09], [9.674, 9.834, 13.763], [9.757, 3.975, 6.179], [6.692, 4.916, 16.015], [4.71, 3.02, 7.062], [3.352, 2.595, 10.545], [1.592, 4.474, 9.171], [0.182, 9.459, 6.141], [2.316, 7.725, 5.843], [6.136, 0.165, 7.81], [9.752, 8.157, 5.804], [8.655, 4.036, 7.367], [6.038, 0.501, 6.25], [4.013, 9.258, 11.902], [9.465, 2.635, 5.374], [0.37, 4.684, 10.25], [4.958, 1.707, 6.124], [1.26, 6.576, 5.424], [10.224, 6.617, 5.989], [4.724, 8.173, 10.912], [8.156, 2.285, 12.179], [4.95, 2.434, 10.169], [7.332, 9.002, 13.089], [5.891, 5.716, 7.092], [1.317, 1.88, 8.392], [0.708, 3.971, 6.896], [5.26, 10.281, 9.147], [6.619, 2.675, 12.455], [0.189, 0.71, 8.551], [9.818, 6.382, 7.56], [6.482, 3.866, 13.565], [0.458, 9.828, 7.717], [9.933, 0.17, 5.425], [5.542, 0.932, 10.285], [9.016, 1.282, 6.141], [9.366, 4.942, 9.639], [6.062, 6.858, 5.918], [0.057, 0.419, 10.105], [9.345, 1.273, 7.762], [4.539, 5.926, 7.984], [3.595, 7.57, 9.855], [2.402, 7.455, 7.453], [0.924, 8.62, 11.365], [9.585, 5.311, 5.251], [0.205, 0.034, 14.873], [0.64, 3.3, 11.166], [4.741, 8.423, 7.505], [4.608, 8.032, 14.252], [8.686, 8.484, 13.716], [5.104, 2.772, 8.607], [5.118, 6.674, 13.442], [5.697, 9.625, 5.428], [1.774, 3.389, 7.961], [0.641, 5.961, 11.177], [5.662, 4.224, 6.492], [5.269, 6.963, 11.853], [3.788, 7.325, 8.26], [5.808, 8.917, 9.952], [4.481, 4.49, 23.413], [7.981, 9.742, 23.431], [6.23, 1.825, 22.316], [7.981, 0.71, 22.039], [4.103, 2.915, 15.119], [6.521, 9.389, 18.597], [6.232, 8.448, 23.8], [4.482, 3.237, 21.828], [7.984, 8.492, 21.846], [0.872, 7.374, 18.192], [10.15, 0.132, 16.392], [6.228, 5.637, 23.846], [6.227, 0.391, 23.852], [3.713, 4.908, 16.607], [4.144, 10.349, 19.112], [2.876, 6.118, 17.927], [4.6, 8.443, 19.605], [9.908, 5.96, 18.518], [6.206, 7.364, 20.256], [4.481, 0.709, 22.031], [5.306, 3.49, 16.633], [0.895, 3.275, 19.709], [4.48, 9.744, 23.428], [0.98, 0.711, 22.032], [0.98, 4.491, 23.419], [7.9, 3.042, 19.469], [4.483, 8.489, 21.845], [5.469, 0.155, 17.281], [7.979, 4.49, 23.417], [8.153, 7.105, 18.097], [2.731, 0.394, 23.849], [8.746, 2.223, 17.812], [9.827, 1.884, 20.138], [3.826, 5.075, 19.382], [2.732, 7.08, 22.325], [9.727, 3.198, 23.792], [9.726, 7.265, 20.24], [6.054, 9.467, 15.843], [4.616, 3.357, 19.738], [0.867, 8.572, 19.728], [9.734, 8.45, 23.802], [7.905, 8.345, 19.649], [6.284, 2.034, 20.242], [1.409, 10.304, 18.882], [7.981, 5.965, 22.033], [9.73, 1.828, 22.32], [6.312, 3.958, 18.599], [9.732, 7.081, 22.327], [2.732, 5.638, 23.846], [2.739, 7.67, 20.072], [9.713, 5.101, 16.795], [9.426, 4.395, 19.685], [2.689, 2.272, 20.135], [2.732, 3.198, 23.784], [0.976, 3.238, 21.834], [9.732, 0.393, 23.853], [2.731, 1.827, 22.315], [7.98, 3.238, 21.831], [8.853, 4.631, 14.407], [9.73, 5.638, 23.846], [0.982, 5.963, 22.032], [1.989, 6.912, 16.021], [0.981, 8.488, 21.844], [10.059, 0.728, 18.3], [0.981, 9.745, 23.427], [6.231, 7.08, 22.325], [6.23, 3.196, 23.785], [2.597, 7.985, 14.604], [1.209, 4.255, 15.166], [1.272, 4.938, 18.725], [4.482, 5.963, 22.028], [2.731, 8.45, 23.799], [4.455, 7.511, 17.836], [6.696, 7.431, 16.445], [2.633, 3.659, 12.893], [10.404, 6.138, 15.013], [10.05, 3.076, 15.929], [3.458, 0.282, 16.732], [4.154, 2.385, 18.042], [1.788, 1.208, 12.062], [2.282, 10.09, 10.654], [5.764, 1.471, 13.05], [5.588, 10.024, 13.62], [0.125, 1.568, 14.327], [3.006, 4.209, 14.638], [2.833, 0.953, 18.242], [6.618, 6.382, 14.044], [6.29, 1.743, 16.567], [1.381, 7.0, 13.408], [9.971, 1.282, 12.103], [8.665, 7.763, 15.191], [3.925, 5.722, 13.911], [9.46, 9.645, 19.36]]}, "structure_after_r2SCAN": {"cell_angstrom": [10.5, 10.5, 29.0], "elements": "Si O O O O O Si Si Si O O Si O O O O Si O Si O O Si Si O O O Si O O Si O O Si Si O Si O Si O O Si Si Si O O O O O Si O O O O O O O O O Si O O O Si O Si O Si O O O Si O Hf Hf Hf O O O O O O O O O O O O Hf Hf Hf O O Hf Hf Hf O Hf Hf O Hf Hf O O O O O Hf O O O Hf Hf O Hf O O O Hf O Hf O O O O O O O O Hf O O O O O O Hf Hf Hf O Hf O O O O O Y O Y Y O O O Y O Y O Ti Ti O O O Y O O O", "tags": "111000101110100101011000000101000111100011001001010100101011011010010101222211222112211111121122212121211122111121112212211112222212212122211122111111111111111111111", "positions_angstrom": [[0.731, 7.332, 11.924], [9.856, 7.417, 12.84], [3.69, 10.351, 9.02], [1.648, 9.165, 5.525], [3.771, 7.743, 5.147], [7.476, 1.032, 5.788], [2.231, 2.76, 11.686], [8.667, 5.42, 8.201], [7.63, 5.017, 14.321], [1.512, 2.424, 17.813], [5.877, 3.373, 11.244], [5.131, 8.196, 5.934], [1.982, 9.912, 14.525], [7.151, 5.95, 8.081], [3.136, 3.356, 7.09], [10.026, 9.923, 13.73], [9.757, 3.975, 6.179], [7.005, 5.314, 15.813], [4.71, 3.02, 7.062], [3.385, 2.625, 10.527], [1.616, 4.477, 9.16], [0.182, 9.459, 6.141], [2.316, 7.725, 5.843], [6.136, 0.165, 7.81], [9.752, 8.157, 5.804], [8.655, 4.036, 7.367], [6.038, 0.501, 6.25], [3.994, 9.176, 11.957], [9.465, 2.635, 5.374], [0.398, 4.681, 10.234], [4.958, 1.707, 6.124], [1.26, 6.576, 5.424], [10.224, 6.617, 5.989], [4.727, 8.194, 10.86], [8.144, 2.218, 12.138], [4.993, 2.499, 10.198], [7.761, 9.161, 12.85], [5.891, 5.716, 7.092], [1.317, 1.88, 8.392], [0.708, 3.971, 6.896], [5.283, 10.358, 9.159], [6.657, 2.674, 12.541], [0.189, 0.71, 8.551], [9.818, 6.382, 7.56], [6.795, 3.736, 13.8], [0.458, 9.828, 7.717], [9.933, 0.17, 5.425], [5.593, 0.993, 10.31], [9.016, 1.282, 6.141], [9.391, 4.949, 9.638], [6.062, 6.858, 5.918], [0.066, 0.447, 10.108], [9.345, 1.273, 7.762], [4.539, 5.926, 7.984], [3.592, 7.596, 9.84], [2.402, 7.455, 7.453], [0.996, 8.595, 11.062], [9.585, 5.311, 5.251], [0.575, 0.199, 14.779], [0.67, 3.306, 11.158], [4.741, 8.423, 7.505], [5.054, 7.926, 14.128], [9.011, 8.6, 13.639], [5.104, 2.772, 8.607], [5.502, 6.612, 13.21], [5.697, 9.625, 5.428], [1.774, 3.389, 7.961], [0.739, 5.922, 11.173], [5.662, 4.224, 6.492], [5.442, 6.994, 11.643], [3.788, 7.325, 8.26], [5.806, 9.004, 9.964], [4.926, 4.82, 23.256], [8.426, 10.073, 23.274], [6.676, 2.156, 22.159], [8.426, 1.041, 21.882], [4.32, 3.022, 15.073], [6.982, 9.566, 18.273], [6.678, 8.778, 23.643], [4.927, 3.567, 21.671], [8.43, 8.822, 21.688], [1.331, 7.643, 18.02], [10.622, 0.209, 16.329], [6.674, 5.968, 23.688], [6.673, 0.722, 23.695], [4.108, 5.156, 16.405], [4.656, 10.633, 18.926], [3.291, 6.368, 17.711], [5.013, 8.726, 19.448], [10.35, 6.233, 18.374], [6.64, 7.702, 20.1], [4.926, 1.04, 21.874], [5.687, 3.723, 16.38], [1.338, 3.554, 19.554], [4.926, 10.074, 23.271], [1.426, 1.041, 21.874], [1.426, 4.822, 23.261], [8.34, 3.327, 19.282], [4.928, 8.82, 21.687], [5.856, 0.382, 17.048], [8.424, 4.82, 23.259], [8.582, 7.333, 17.999], [3.176, 0.724, 23.692], [9.187, 2.454, 17.646], [10.274, 2.173, 19.982], [4.281, 5.379, 19.179], [3.178, 7.41, 22.168], [10.172, 3.528, 23.634], [10.177, 7.555, 20.08], [6.324, 9.669, 15.59], [5.074, 3.668, 19.554], [1.317, 8.84, 19.568], [10.179, 8.78, 23.644], [8.354, 8.631, 19.476], [6.736, 2.346, 20.083], [1.874, 10.59, 18.794], [8.427, 6.296, 21.876], [10.175, 2.159, 22.163], [6.766, 4.23, 18.388], [10.178, 7.411, 22.169], [3.178, 5.969, 23.689], [3.178, 7.965, 19.945], [10.069, 5.381, 16.664], [9.876, 4.664, 19.522], [3.146, 2.578, 19.986], [3.177, 3.529, 23.626], [1.421, 3.568, 21.677], [10.177, 0.724, 23.696], [3.176, 2.157, 22.157], [8.426, 3.568, 21.674], [9.214, 4.74, 14.292], [10.176, 5.969, 23.689], [1.428, 6.293, 21.875], [2.404, 7.185, 15.751], [1.426, 8.819, 21.687], [10.529, 0.986, 18.171], [1.426, 10.075, 23.27], [6.677, 7.411, 22.167], [6.675, 3.526, 23.628], [2.998, 8.228, 14.297], [1.52, 4.503, 15.107], [1.714, 5.205, 18.553], [4.927, 6.293, 21.87], [3.176, 8.781, 23.641], [4.853, 7.773, 17.683], [7.006, 7.675, 16.456], [2.702, 3.693, 12.854], [10.789, 6.348, 14.882], [10.338, 3.328, 15.78], [3.832, 0.564, 16.602], [4.566, 2.712, 17.867], [1.831, 1.241, 12.044], [2.305, 10.179, 10.614], [5.744, 1.5, 13.108], [5.915, 9.984, 13.385], [0.317, 1.723, 14.26], [3.293, 4.32, 14.511], [3.267, 1.26, 18.11], [7.075, 6.293, 13.464], [6.701, 1.993, 16.424], [1.806, 7.156, 13.165], [10.005, 1.314, 12.085], [8.858, 7.909, 15.101], [4.41, 5.556, 13.65], [9.904, 9.929, 19.233]]}, "run_times": ["melt and quench of 2 cells with the learned potential PET-MAD, 64 runs (165 atoms): 2,120 to 9,281 s each on 4 vCPUs (AMD EPYC, Intel Xeon).", "r²SCAN relaxation, 128 runs (165 atoms): 113 to 1,138 s each on 16 vCPUs (AMD EPYC, Intel Xeon).", "HSE06 single point, 4 runs (165 atoms): 720 to 931 s each on 16 vCPUs (Intel Xeon)."]}